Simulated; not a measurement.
{"formula": "MgIr2In4", "space_group": "R-3m", "property": "electric field gradients and quadrupole couplings", "method": {"name": "r²SCAN", "program": "dft", "known_error": "These runs use's own PAW data, which differ from the ground state's."}, "notes": ["The gradients are for atoms at rest. Vzz is the tensor's principal value of largest size. A coupling is the size of eQVzz/h, for the isotope's tabulated quadrupole moment Q (Stone, IAEA, INDC(NDS)-0833, 2021). A site's number counts its element's sites in the structure's order.", "Spin–orbit coupling is left out, which can move the gradients at and beside Ir and In. In our tests it moved some heavy elements' by next to nothing, and Bi's in Bi₂Se₃ by over half.", "At Mg, In1 and In2, a coarser mesh of k-points may change the gradient by up to a quarter, or by 0.04 × 10²¹ V/m² where it is small."], "caution": "Some of these results are doubtful; see the notes after them.", "values": {"sites": {"Mg": {"Vzz_1e21_V_per_m2": -4.48, "asymmetry": 0.0, "isotope": "25Mg", "quadrupole_coupling_size_MHz": 21.5, "highest_NQR_line_MHz": 6.46}, "Ir": {"Vzz_1e21_V_per_m2": 2.15, "asymmetry": 0.0, "Vzz_axis": "along c (along its bonds to In and Mg)", "isotope": "191Ir", "quadrupole_coupling_size_MHz": 42.3, "highest_NQR_line_MHz": 21.2}, "In1": {"Vzz_1e21_V_per_m2": 0.49, "asymmetry": 0.0, "isotope": "115In", "quadrupole_coupling_size_MHz": 9.12, "highest_NQR_line_MHz": 1.52}, "In2": {"Vzz_1e21_V_per_m2": 20.8, "asymmetry": 0.0, "isotope": "115In", "quadrupole_coupling_size_MHz": 387, "highest_NQR_line_MHz": 64.6}}}, "structure": {"cell": {"a": 4.508, "c": 26.961}, "sites": [["Mg", "3a", 0, 0, 0], ["Ir", "6c", 0, 0, 0.0968], ["In", "6c", 0, 0, 0.1996], ["In", "6c", 0, 0, 0.4026]], "relaxed_in": "r²SCAN", "starting_structure": "a calculated one from the Alexandria database"}, "ground_state": {"method": "r²SCAN", "program": "dft", "energy_above_hull_meV_per_atom": 77, "magnetic_order": "none"}, "notes_on_the_results": {"notes": ["At Ir, a coarser mesh of k-points changes the gradient by 8%.", "By Löwdin's projections in the DFT code, Ir's d orbitals hold 8.35 electrons, and dxy + dx²−y² − (dxz + dyz)/2 − dz² is −0.03, with z along the axis of Vzz. These counts move charge from anions to cations, so they compare only between sites with like neighbours, and to about 0.03 electron. A positive imbalance makes Vzz more positive, but uneven p orbitals, which aren't counted, often outweigh it.", "The gradient at Ir is less sure than the known error says."]}, "run_times": {"this_property": ["r²SCAN single point with electric field gradients (7 atoms, 2,700 k-points): 72 s on 4 vCPUs (Intel Xeon).", "r²SCAN single point with electric field gradients on a coarser k-mesh as a check (7 atoms, 1,372 k-points): 54 s on 4 vCPUs (Intel Xeon).", "r²SCAN single point (7 atoms, 722 k-points): 24 s on 4 vCPUs (Intel Xeon).", "Together these used 10 vCPU-minutes."]}}